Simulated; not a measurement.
{"formula": "RbBi2", "space_group": "Fd-3m", "property": "relaxed structure and ground state", "method": {"name": "r²SCANh", "program": "dft", "in_general": "The crystal is relaxed with density functional theory in a plane-wave PAW code, using r²SCANh, a hybrid of r²SCAN with a tenth of exact exchange, with spin. DFT starts from a learned potential's guess (PET-MAD or PET-OMat) where that lies near the starting structure, and from the starting structure too where the guess goes far. A few collinear magnetic orders are tried wherever a moment survives, and the relaxation keeps the starting symmetry unless such an order lowers it. All this is at 0 K, for perfectly ordered crystals, without zero-point energy, spin–orbit coupling, a Hubbard U or long-range dispersion forces. Here r²SCAN relaxes each crystal first and searches its magnetic orders. r²SCANh then relaxes it again on a coarser k-mesh, and its energy is corrected to the usual mesh by the change that r²SCAN shows between the two. That leaves an error of about 2 meV per atom in an insulator, and up to 20 in a metal. Where both functionals give a crystal no moments and a gap of over 0.15 eV, and r²SCAN shows that the coarser mesh displaces its structure, that is corrected in the same way."}, "notes": ["r²SCANh began from r²SCAN's result, and ran on a coarser k-mesh. Its energy is corrected to the usual mesh by the change that r²SCAN shows between the two, which in a metal leaves it uncertain by 5 to 20 meV per atom."], "structure": {"origin_choice": 2, "cell": {"a": 9.636}, "sites": [["Rb", "8a", 0.125, 0.125, 0.125], ["Bi", "16d", 0.5, 0.5, 0.5]], "relaxed_in": "r²SCANh", "starting_structure": "a calculated one from the Materials Project", "before_relaxation": {"space_group": "Fd-3m", "origin_choice": 2, "cell": {"a": 9.603}, "sites": [["Rb", "8a", 0.125, 0.125, 0.125], ["Bi", "16d", 0.5, 0.5, 0.5]]}}, "values": {"volume_Å3_per_atom": 37.28, "density_g_per_cm3": 7.47, "formation_energy_eV_per_atom": -0.346, "band_gap_eV": 0.0, "magnetic_order": "none"}, "notes_on_the_results": {"notes": ["Relaxed RbBi₂: space group Fd-3m, 6 atoms in the primitive cell, 37.28 Å³ per atom, 7.47 g/cm³", "Neighbours: Rb has 12 Bi at 3.99 Å and 4 Rb at 4.17 Å. Bi has 6 Bi at 3.41 Å and 6 Rb at 3.99 Å.", "Formation energy: −0.346 eV per atom, from bcc Rb (space group Im-3m) and rhombohedral Bi (space group R-3m).", "Magnetism: no moments.", "r²SCAN had relaxed the crystal to 37.19 Å³ per atom.", "Band gap (r²SCANh): none, so it is a metal."]}, "run_times": {"this_calculation": ["r²SCAN single point, 5 runs (6 atoms): from 7 s (4×4×4 k-mesh, spin-polarised) to 12 s (432 k-points) on 4 vCPUs, summing to 46 s.", "r²SCAN relaxation, 3 runs (6 atoms, 4 steps): from 6 s (432 k-points) to 11 s (6×6×6 k-mesh, spin-polarised) on 4 vCPUs (AMD EPYC), summing to 26 s.", "r²SCANh relaxation (6 atoms, 4×4×4 k-mesh, 3 steps): 63 s on 16 vCPUs (Intel Xeon).", "Together these used 22 vCPU-minutes."]}}